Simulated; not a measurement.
{"series": "Mo(CH3)Cl* → MoCl* + CH3*, on the clean faces of conductors", "what_changes": "the face", "about": "These values are gathered from the members' own records, and the series may have further members that aren't given here. A pair of members is compared in the methods that have both. The methods disagree on it if two put it in opposite orders, each by more than any stated margin, and it's otherwise too close to tell if one is within that margin. Signs are counted likewise. A percentage is null where the mean size is within the margin. Agreement between methods doesn't show that they're right.", "quantities": [{"quantity": "the reaction's energy, in eV", "methods_and_checks": ["Plane-wave PAW DFT. rev-vdW-DF2 made the structures and vibrations, from starts that learned potentials proposed, and r²SCAN+rVV10, optB88-vdW and RPBE are single points on those structures. optB88-vdW is close kin to rev-vdW-DF2, so their agreement shows little, and RPBE has no dispersion, so it binds large fragments too weakly. A star marks what is adsorbed. Each fragment is alone in its cell on a clean face, where a film that grows is crowded and rough. Energies are electronic, with no zero-point energy unless they say so. Against 9 binding energies of H, O and small molecules on Ru, Rh and Ir, derived from measurements, the mean absolute error was 0.33 eV (29% of the mean size) in rev-vdW-DF2, 0.49 (43%) in r²SCAN+rVV10, 0.33 (29%) in optB88-vdW and 0.29 (25%) in RPBE. In rev-vdW-DF2, all of them were too strong. RPBE's error is mostly that of NH₃ and two alkanes, which it binds too weakly or not at all. In rev-vdW-DF2, 7 differences between them of over 0.2 eV (0.61 on average) were 25% off, and 100% had the right sign. So rev-vdW-DF2 missed our pass mark (0.2 eV and 25%, with differences under 50% off and 85% right in sign). Trends between faces are barely tested. No measured case had a halogen, a precursor or a large ligand, or was on Mo or a compound. In all 26 whole reactions that were checked against tabulated enthalpies (of metal halides, carbonyls and RuO₄), all four methods put the way from the gaseous precursor to the film too far uphill, by a mean 1.6 to 1.9 eV a molecule (47% to 57% of the mean size). Their spread doesn't show this error, and how it's shared among the steps is unknown."], "members": [{"member": "Mo(110)", "rev-vdW-DF2": 0.09, "r²SCAN+rVV10": 0.06, "optB88-vdW": 0.12, "RPBE": 0.17}, {"member": "Mo(321)", "rev-vdW-DF2": -0.39, "r²SCAN+rVV10": -0.48, "optB88-vdW": -0.4, "RPBE": -0.53}], "agreement": {"margin": 0.05, "all methods but RPBE": {"on_each_member's_sign": {"agree": 2, "disagree": 0}, "on_each_pair's_order": {"agree": 1, "disagree": 0}}, "all methods": {"on_each_member's_sign": {"agree": 2, "disagree": 0}, "on_each_pair's_order": {"agree": 1, "disagree": 0}}, "r²SCAN+rVV10 against rev-vdW-DF2": {"on_each_member's_sign": {"agree": 2, "disagree": 0}, "on_each_pair's_order": {"agree": 1, "disagree": 0}, "mean_difference": -0.06, "mean_absolute_difference_as_percent_of_the_mean_size": 25.0, "mean_absolute_difference_in_changes_between_members_as_percent_of_their_mean_size": 12.5}, "optB88-vdW against rev-vdW-DF2": {"on_each_member's_sign": {"agree": 2, "disagree": 0}, "on_each_pair's_order": {"agree": 1, "disagree": 0}, "mean_difference": 0.01, "mean_absolute_difference_as_percent_of_the_mean_size": 8.3, "mean_absolute_difference_in_changes_between_members_as_percent_of_their_mean_size": 8.3}, "RPBE against rev-vdW-DF2": {"on_each_member's_sign": {"agree": 2, "disagree": 0}, "on_each_pair's_order": {"agree": 1, "disagree": 0}, "mean_difference": -0.03, "mean_absolute_difference_as_percent_of_the_mean_size": 45.8, "mean_absolute_difference_in_changes_between_members_as_percent_of_their_mean_size": 45.8}}}, {"quantity": "the barrier, as the rise from the reactants to the highest of them, the top and the products, in eV", "methods_and_checks": ["Plane-wave PAW DFT. rev-vdW-DF2 made the structures and vibrations, from starts that learned potentials proposed, and r²SCAN+rVV10, optB88-vdW and RPBE are single points on those structures. optB88-vdW is close kin to rev-vdW-DF2, so their agreement shows little, and RPBE has no dispersion, so it binds large fragments too weakly. A star marks what is adsorbed. Each fragment is alone in its cell on a clean face, where a film that grows is crowded and rough. Energies are electronic, with no zero-point energy unless they say so. Against 15 barriers of small molecules on Ru, Rh, Ir and NiAl, derived from measurements (three are those of functionals that match molecular beams, one of them RPBE), the mean absolute error was 0.41 eV (46% of the mean size) in rev-vdW-DF2, 0.50 (55%) in r²SCAN+rVV10, 0.35 (39%) in optB88-vdW and 0.16 (18%) in RPBE. On average rev-vdW-DF2 put the 7 from the gas 0.56 eV (77%) too low, the 5 splittings on the surface 0.29 eV (31%) too low and the 3 recombinations 0.28 eV (22%) too high. In rev-vdW-DF2, 29 differences between them of over 0.2 eV (0.87 on average) were 58% off, and 86% had the right sign. So rev-vdW-DF2 missed our pass mark (0.2 eV and 25%, with differences under 50% off and 85% right in sign). RPBE met it. Trends between faces are barely tested. No measured case had a halogen, a precursor or a large ligand, or was on Mo or a silicide. In all 26 whole reactions that were checked against tabulated enthalpies (of metal halides, carbonyls and RuO₄), all four methods put the way from the gaseous precursor to the film too far uphill, by a mean 1.6 to 1.9 eV a molecule (47% to 57% of the mean size). Their spread doesn't show this error, and how it's shared among the steps is unknown."], "members": [{"member": "Mo(110)", "rev-vdW-DF2": 0.81, "r²SCAN+rVV10": 0.77, "optB88-vdW": 0.84, "RPBE": 1.01}, {"member": "Mo(321)", "rev-vdW-DF2": 0.21, "r²SCAN+rVV10": 0.2, "optB88-vdW": 0.19, "RPBE": 0.18}], "agreement": {"margin": 0.05, "all methods but RPBE": {"on_each_member's_sign": {"agree": 2, "disagree": 0}, "on_each_pair's_order": {"agree": 1, "disagree": 0}}, "all methods": {"on_each_member's_sign": {"agree": 2, "disagree": 0}, "on_each_pair's_order": {"agree": 1, "disagree": 0}}, "r²SCAN+rVV10 against rev-vdW-DF2": {"on_each_member's_sign": {"agree": 2, "disagree": 0}, "on_each_pair's_order": {"agree": 1, "disagree": 0}, "mean_difference": -0.025, "mean_absolute_difference_as_percent_of_the_mean_size": 4.9, "mean_absolute_difference_in_changes_between_members_as_percent_of_their_mean_size": 5.0}, "optB88-vdW against rev-vdW-DF2": {"on_each_member's_sign": {"agree": 2, "disagree": 0}, "on_each_pair's_order": {"agree": 1, "disagree": 0}, "mean_difference": 0.005, "mean_absolute_difference_as_percent_of_the_mean_size": 4.9, "mean_absolute_difference_in_changes_between_members_as_percent_of_their_mean_size": 8.3}, "RPBE against rev-vdW-DF2": {"on_each_member's_sign": {"agree": 2, "disagree": 0}, "on_each_pair's_order": {"agree": 1, "disagree": 0}, "mean_difference": 0.085, "mean_absolute_difference_as_percent_of_the_mean_size": 22.5, "mean_absolute_difference_in_changes_between_members_as_percent_of_their_mean_size": 38.3}}}]}